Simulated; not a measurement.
{"material": "amorphous Zn₅₈Si₃₀W₁₂ oxide", "nominal_atomic_percent": {"O": 60.63, "Si": 11.81, "W": 4.72, "Zn": 22.83}, "how_its_cells_were_made": "The learned potential PET-MAD-S 1.6 cooled 6 melts of about 101 atoms (starting temperature 3500 to 4000 K) at 78 to 87 K/ps, with its pressure corrected to DFT's, to 45% of their starting temperature, and then to 300 K in a few ps. VASP, in r²SCAN+rVV10 without spin, then relaxed each glass's atoms and volume at 0 K. Springs kept the hot anions from pairing. So fast a quench leaves more disorder than a real glass has, and the composition may really crystallise or unmix.", "cell": "Number 1 of 6. One cell's values scatter about the glass's.", "atoms_in_the_cell": {"O": 62, "Si": 12, "W": 5, "Zn": 23}, "structure": {"method": "A learned potential's quench, last relaxed in r²SCAN+rVV10 by our DFT code.", "cubic_cell_side_angstrom": 11.122, "positions_angstrom": {"O": [[9.98, 3.66, 3.58], [6.48, 5.16, 8.55], [7.41, 7.57, 1.61], [3.62, 2.85, 2.94], [4.46, 8.54, 0.03], [4.24, 7.72, 8.72], [10.87, 2.29, 9.73], [5.43, 10.18, 8.72], [6.81, 8.04, 9.38], [3.43, 3.64, 0.4], [8.09, 10.79, 2.74], [10.83, 10.6, 8.81], [5.82, 9.68, 2.01], [0.9, 4.79, 9.31], [1.16, 2.17, 4.83], [7.96, 10.3, 7.89], [9.15, 6.58, 7.49], [1.49, 5.08, 4.08], [2.61, 6.6, 10.5], [4.1, 4.35, 8.91], [8.59, 1.1, 9.64], [9.8, 1.48, 2.06], [10.57, 9.5, 6.36], [7.65, 8.77, 4.92], [6.04, 3.67, 10.76], [10.39, 4.28, 6.45], [1.17, 0.41, 6.71], [1.82, 10.22, 3.96], [1.05, 8.23, 1.77], [6.99, 10.64, 10.83], [3.87, 4.69, 5.35], [0.88, 10.94, 0.76], [3.18, 9.99, 1.82], [2.24, 2.87, 7.16], [6.17, 10.88, 5.75], [4.31, 7.61, 2.43], [5.53, 1.63, 1.36], [6.31, 1.57, 8.33], [9.41, 3.78, 0.86], [1.93, 5.89, 6.66], [8.19, 5.93, 10.79], [7.84, 4.74, 5.98], [5.78, 6.46, 4.18], [3.52, 1.0, 5.73], [9.7, 6.51, 2.43], [10.89, 6.2, 0.02], [4.92, 8.96, 4.63], [5.97, 8.35, 6.87], [8.66, 3.6, 8.93], [5.8, 4.44, 2.28], [10.63, 10.2, 2.92], [0.64, 3.3, 1.64], [9.78, 6.46, 5.1], [9.64, 1.76, 7.27], [9.33, 8.56, 0.2], [1.14, 8.21, 8.53], [9.77, 0.75, 4.65], [2.35, 10.7, 9.18], [3.13, 7.11, 4.74], [5.13, 6.08, 10.66], [2.57, 9.33, 6.7], [5.74, 3.19, 6.34]], "Si": [[4.54, 7.46, 4.05], [4.43, 9.03, 1.58], [2.06, 1.66, 6.09], [4.04, 7.23, 10.31], [9.53, 0.28, 3.11], [2.56, 5.61, 5.17], [9.26, 5.46, 6.29], [6.28, 9.32, 5.59], [9.5, 2.22, 8.83], [5.64, 8.61, 8.42], [10.2, 3.06, 2.09], [5.45, 4.75, 9.71]], "W": [[9.38, 6.86, 0.72], [1.29, 10.02, 8.03], [4.7, 3.18, 1.57], [1.3, 9.88, 2.14], [7.03, 0.12, 9.06]], "Zn": [[9.61, 10.98, 7.11], [7.53, 8.92, 2.99], [5.96, 4.8, 5.2], [11.1, 3.98, 10.85], [7.87, 6.47, 8.87], [1.76, 3.25, 3.28], [9.34, 8.13, 5.95], [10.73, 5.52, 3.74], [2.61, 4.58, 10.11], [7.23, 3.6, 7.54], [0.25, 10.6, 5.01], [0.83, 6.77, 9.68], [2.64, 7.52, 7.32], [3.35, 10.24, 5.17], [6.26, 6.22, 2.16], [7.22, 8.74, 0.02], [10.28, 2.59, 5.33], [0.13, 0.55, 10.37], [6.71, 0.23, 1.53], [5.41, 1.34, 6.27], [4.0, 3.75, 7.08], [0.9, 4.31, 7.46], [7.93, 3.89, 10.79]]}}, "density": {"method": "The volume that VASP's r²SCAN+rVV10 gave after the learned potential's quench.", "known_error": "It was 4% from the measured density (root mean square) in 45 oxide glasses and dense films.", "g_per_cm3": 4.53}, "thermal_conductivity": {"method": "Calculated by the harmonic theory of Allen and Feldman, in r²SCAN+rVV10 without spin, by our plane-wave PAW DFT code. That relaxed the cell's atoms again at its volume, to 0.003 eV/Å, and found its force constants by perturbation theory, at 500 eV and Γ. They were interpolated to 4×4×4 wavevectors, with the long-ranged forces of the Born charges. A mode's diffusivity sums its couplings to the others by the heat flux, and we gave that sum's delta function a Gaussian's standard deviation of 1.1 meV, which is four spacings of the lower half of the modes. The modes have Bose–Einstein statistics, and the structure is frozen at every temperature. Anharmonicity, the long free paths of sound waves, any electrons' heat and a film's interfaces are left out.", "known_error": "It usually reads low, and it failed its check on films. For about 55 bulk oxide glasses at room temperature, it gave a median 0.8 of the measured value, and 0.65 to 1.1 for eight in ten. About a quarter of those were measured as diffusivities, which we multiplied by our own heat capacities. For 19 oxide and nitride films the median was 0.8 too, but that range was 0.5 to 1.6, and it predicted the changes between one laboratory's films no better than assuming none. In–Zn and In–Ga–Zn oxides read 0.45 to 0.75, and no oxide of Hf or Zr could be checked. Other temperatures are nearly unchecked, and the cold values can be much lower still, as Si₃N₄'s was at 100 K.", "at_300_k_w_per_m_k": 0.574, "along_x_y_and_z_at_300_k_w_per_m_k": [0.551, 0.568, 0.604], "by_temperature_w_per_m_k": {"100 K": 0.354, "150 K": 0.447, "200 K": 0.505, "250 K": 0.544, "300 K": 0.574, "400 K": 0.615, "500 K": 0.64, "600 K": 0.656}}, "dielectric_response": {"method": "Perturbation theory in r²SCAN+rVV10 by our DFT code, on a shifted 2×2×2 mesh, with the ions' part from the harmonic modes at Γ. One soft mode can dominate that part in a cell.", "known_error": "These weren't themselves checked against measurements. In 356 oxide cells both constants were a median 2% above those of a method in VASP, whose static constant erred by about 25% against measured oxides. That one was 1.6 to 1.8 times too high for five of nine films with much La or Zr, and only 0.4 to 0.6 of the four highest measured constants, those of Nb₂O₅, SrTa₂O₆, LaLuO₃ and a bismuth borate.", "electronic_dielectric_constant": 3.09, "static_dielectric_constant": 9.17, "mean_born_charges_e": {"O": -1.81, "Si": 3.19, "W": 4.86, "Zn": 2.15}}, "run_times": ["r²SCAN+rVV10 relaxation, perturbation theory with a field and Allen–Feldman sums in our DFT code (102 atoms): 607 s on 16 vCPUs (AMD EPYC)."]}